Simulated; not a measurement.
{"formula": "C9H8CuN4O3", "space_group": "P-1", "property": "magnetic ground state among collinear orders", "method": {"name": "r²SCAN+rVV10", "program": "dft", "known_error": "On insulators without a U in our tests, it told rightly whether a magnet has a net moment or is an antiferromagnet in 124 of 135, missed measured ordered moments by 0.4 μB on average, and gave an order to 9 of 22 that really have none. Its competing phases and elements may have used one too. Put on one zero, their energies agreed within 0.13 meV per atom in nine of ten, but about one magnetic run in fifty ended in another state."}, "notes": ["The moments are spins alone, and a site's is that within a sphere whose radius is about 0.4 of its atom's shortest bond.", "A label such as Cu1 counts that element's sites, in the structure's order.", "r²SCAN makes azides too stable beside N₂. So an azide can seem stable though the real one would release energy by giving off N₂.", "Without a U, the gap in r²SCAN+rVV10 of a compound with moments on an open d shell can be several times too narrow."], "caution": "Some of these results are doubtful; see the notes after them.", "structure": {"cell": {"a": 6.203, "b": 8.555, "c": 10.511, "alpha": 101.64, "beta": 96.11, "gamma": 104.63}, "sites": [["Cu", "1a", 0, 0, 0], ["Cu", "1d", 0.5, 0, 0], ["C", "2i", 0.0516, 0.5656, 0.7395], ["C", "2i", 0.0883, 0.7368, 0.4439], ["C", "2i", 0.1258, 0.73, 0.8379], ["C", "2i", 0.1347, 0.3627, 0.5718], ["C", "2i", 0.1602, 0.8876, 0.5429], ["C", "2i", 0.1704, 0.5339, 0.2774], ["C", "2i", 0.204, 0.5131, 0.6644], ["C", "2i", 0.2416, 0.6864, 0.3676], ["C", "2i", 0.3296, 0.3144, 0.9206], ["O", "2i", 0.0286, 0.2105, 0.1235], ["O", "2i", 0.2735, 0.1377, 0.8909], ["O", "2i", 0.336, 0.794, 0.8721], ["N", "2i", 0.2164, 0.0078, 0.6259], ["N", "2i", 0.2595, 0.9682, 0.1147], ["N", "2i", 0.3018, 0.0452, 0.2284], ["N", "2i", 0.3394, 0.1151, 0.3369], ["H", "2i", 0.2482, 0.3206, 0.5104], ["H", "2i", 0.1778, 0.3569, 0.9104], ["H", "2i", 0.2474, 0.0955, 0.7949], ["H", "2i", 0.2851, 0.489, 0.2186], ["H", "2i", 0.3748, 0.5933, 0.6778], ["H", "2i", 0.4169, 0.3594, 0.022], ["H", "2i", 0.4128, 0.7661, 0.3812], ["H", "2i", 0.4419, 0.363, 0.8557]], "relaxed_in": "r²SCAN+rVV10", "starting_structure": "a measured one from the Crystallography Open Database"}, "values": {"magnetic_order": "ferromagnetic", "kind_of_order_is_decided_in_this_method": false, "net_moment_μB_per_formula_unit": 1.0, "magnetisation_T": 0.045, "site_moments_μB": {"Cu1": 0.63, "Cu2": 0.63, "O1": 0.05, "O3": 0.05, "N2": 0.05, "N4": 0.06}, "list_of_orders": [{"order": "spins opposed in none of the Cu1–Cu2 pairs at 3.10 Å, none at 8.33 Å and all of the Cu1–Cu1 pairs at 10.51 Å", "energy_meV_per_magnetic_atom": 0.0}, {"order": "spins opposed in none of the Cu1–Cu2 pairs at 3.10 Å, all at 8.33 Å and none of the Cu1–Cu1 pairs at 10.51 Å", "energy_meV_per_magnetic_atom": 0.0}, {"order": "spins opposed in none of the Cu1–Cu2 pairs at 3.10 Å, all at 8.33 Å and all of the Cu1–Cu1 pairs at 10.51 Å", "energy_meV_per_magnetic_atom": 0.0}, {"order": "parallel spins", "energy_meV_per_magnetic_atom": 0}, {"order": "spins opposed in all of the Cu1–Cu2 pairs at 3.10 Å, all at 8.33 Å and all of the Cu1–Cu1 pairs at 10.51 Å", "energy_meV_per_magnetic_atom": 15.2}]}, "ground_state": {"method": "r²SCAN+rVV10", "program": "dft", "energy_above_hull_meV_per_atom": 319}, "notes_on_the_results": {"notes": ["By their coarse meshes of k-points, the list's energies can be several meV off.", "Its volume ends 7% smaller than in the measured structure from which it began. The calculation leaves out thermal and zero-point expansion.", "The magnetic order is undecided, since the lowest states are too close to rank with confidence. One of them has opposed spins and no net moment, and the values are for another.", "This is the lowest state found from 11 collinear starts. The list's distances and energies, per Cu, are from rougher runs with fewer k-points, on the structure relaxed from parallel spins. With the full k-points, and relaxed only where that promised a gain, the best other state lies within 0.1 meV per Cu of it. The list leaves out further states, from +7.5 up."]}}